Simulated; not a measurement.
{"material": "amorphous Ni₇₅Cu₁₇Si₈", "nominal_atomic_percent": {"Cu": 17.0, "Ni": 75.0, "Si": 8.0}, "how_its_cells_were_made": "The learned potential PET-MAD-S 1.6 cooled 6 melts of about 99 atoms (starting temperature 1600 to 2000 K) at 18 to 170 K/ps, with its pressure corrected to DFT's, to 45% of their starting temperature, and then to 300 K in a few ps. VASP, in r²SCAN at one k-point, with collinear spin from a ferromagnetic start, then relaxed each glass's atoms and volume at 0 K. So fast a quench leaves more disorder than a real glass has, and the composition may really crystallise or unmix.", "cell": "Number 1 of 5. One cell's values scatter about the glass's.", "atoms_in_the_cell": {"Cu": 16, "Ni": 73, "Si": 8}, "structure": {"method": "A learned potential's quench, relaxed in r²SCAN by VASP.", "cubic_cell_side_angstrom": 10.2, "positions_angstrom": {"Cu": [[9.32, 9.87, 1.29], [6.67, 7.83, 5.78], [4.06, 2.52, 8.75], [2.37, 5.18, 4.7], [6.25, 6.16, 10.18], [3.36, 8.73, 0.28], [6.63, 0.15, 1.55], [0.23, 7.29, 7.96], [7.04, 3.04, 3.12], [3.13, 2.23, 0.76], [5.42, 7.97, 1.76], [4.96, 8.63, 4.12], [6.16, 1.69, 7.68], [8.88, 8.56, 6.61], [2.13, 3.81, 6.81], [4.14, 10.14, 2.22]], "Ni": [[9.34, 3.27, 2.8], [0.34, 5.94, 5.88], [2.97, 9.8, 6.13], [4.69, 4.13, 6.74], [0.97, 7.37, 3.85], [4.27, 10.2, 8.12], [7.47, 8.86, 3.25], [3.93, 6.2, 0.91], [5.58, 8.53, 9.47], [1.42, 3.7, 2.9], [0.34, 3.54, 5.03], [2.46, 8.51, 8.14], [1.9, 1.78, 5.26], [6.55, 6.76, 3.64], [0.43, 1.39, 3.41], [8.04, 5.32, 2.63], [4.55, 8.08, 6.94], [6.74, 9.39, 7.65], [7.54, 4.14, 0.69], [2.99, 7.62, 5.03], [1.95, 5.93, 2.28], [10.04, 5.18, 1.22], [8.38, 4.66, 4.84], [2.68, 1.76, 2.94], [7.56, 8.27, 0.65], [0.99, 8.38, 5.93], [6.07, 0.62, 3.74], [9.09, 7.35, 2.26], [3.36, 4.85, 8.81], [3.6, 4.18, 2.44], [8.36, 0.99, 3.26], [5.06, 2.24, 2.2], [6.08, 2.35, 5.3], [8.23, 6.15, 6.72], [5.91, 4.66, 4.61], [4.74, 3.98, 0.42], [0.57, 9.92, 7.65], [7.29, 0.47, 9.53], [2.32, 0.53, 9.56], [8.52, 2.28, 5.37], [8.41, 1.92, 1.01], [1.86, 6.74, 9.95], [0.75, 2.14, 1.17], [1.58, 2.81, 9.05], [5.8, 5.05, 2.18], [9.46, 4.18, 7.09], [0.76, 5.06, 8.72], [4.83, 0.62, 0.03], [3.9, 3.25, 4.53], [9.79, 9.27, 3.63], [7.6, 7.38, 8.57], [0.83, 8.97, 9.86], [2.06, 4.37, 0.55], [1.64, 10.12, 1.64], [8.4, 5.19, 8.94], [2.55, 6.33, 7.08], [8.5, 0.74, 7.38], [6.08, 4.04, 8.78], [7.68, 10.15, 5.3], [9.93, 1.11, 9.43], [8.12, 2.71, 8.71], [1.98, 9.75, 4.01], [5.41, 10.18, 5.95], [8.92, 9.16, 9.01], [2.98, 8.07, 2.58], [8.81, 7.17, 4.6], [7.12, 3.97, 6.73], [10.1, 0.38, 5.49], [4.04, 1.88, 6.48], [5.86, 6.09, 7.6], [4.24, 6.26, 3.44], [9.49, 7.06, 10.13], [0.16, 2.13, 7.15]], "Si": [[2.21, 1.26, 7.5], [3.98, 0.89, 4.45], [9.76, 3.49, 9.97], [0.93, 7.93, 1.61], [6.28, 2.32, 0.15], [10.17, 5.39, 3.59], [4.59, 6.16, 5.7], [4.04, 6.97, 8.91]]}}, "density": {"method": "The volume that VASP's r²SCAN gave after the learned potential's quench.", "known_error": "Against 31 measured amorphous metals it was 3% high on average, and its root-mean-square error in a change was 9%.", "g_per_cm3": 8.65}}